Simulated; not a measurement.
{"formula": "ZrRuSb", "space_group": "F-43m", "property": "plasma frequency and Fermi velocity", "method": {"name": "r²SCAN", "program": "The DFT code and BoltzTraP2 26.3.1", "known_error": "In our tests on 28 metals, its plasma frequencies missed the measured ones by 13% in the median and were mostly too high, most of all in the magnets Fe and FeSn, at 1.7 and 2.6 times the measured."}, "notes": ["BoltzTraP2 interpolated the bands from 120 irreducible k-points. The sums over the Fermi surface are at 300 K, without spin–orbit coupling. The plasma frequency is Drude's, unscreened. All electrons are taken to have one mean free path λ, which isn't calculated. Correlations that make electrons heavier are left out."], "values": {"plasma_frequency_eV": 4.12, "rms_fermi_velocity_1e5_m_per_s": 3.27, "resistivity_times_mean_free_path_1e-16_ohm_m2": 9.93}, "structure": {"cell": {"a": 6.314}, "sites": [["Zr", "4a", 0, 0, 0], ["Ru", "4c", 0.25, 0.25, 0.25], ["Sb", "4b", 0.5, 0.5, 0.5]], "relaxed_in": "r²SCAN", "starting_structure": "a calculated one from the Materials Project"}, "ground_state": {"method": "r²SCAN", "program": "dft", "energy_above_hull_meV_per_atom": 60, "magnetic_order": "none"}, "run_times": {"this_property": ["r²SCAN single point with band energies, 3 runs (3 atoms, 9×9×9 k-mesh): from 6 s (bands at 56 k-points) to 10 s (bands at 320 k-points) on 4 vCPUs (AMD EPYC), summing to 24 s.", "BoltzTraP2, band interpolation and Boltzmann transport, 2 runs (3 atoms, 3 bands): 5 s (56 irreducible k-points) and 5 s (120 irreducible k-points) on 4 vCPUs (AMD EPYC).", "Together these used 2.3 vCPU-minutes."]}}